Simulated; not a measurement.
{"formula": "Zn2SnSiN4", "space_group": "I-4", "property": "elastic stiffness", "method": {"name": "r²SCAN, from the stresses under strains of about 1% with the atoms relaxed, at 0 K", "program": "dft", "known_error": "In our tests of r²SCAN on semiconductors and insulators without moments, the bulk modulus was typically 6% from the measured one (167 crystals), and the shear modulus 4%, mostly too high (57)."}, "notes": ["The constants are the independent ones, in Voigt's notation, with x along a and y in the plane of a and b.", "The first three moduli are a polycrystal's, as Hill's means of Reuss's and Voigt's bounds, and they give the sound speeds and the Debye temperature. The hydrostatic bulk modulus is a single crystal's, in the limit of zero pressure. The minimum conductivity is Cahill's estimate of what vibrations alone would carry in the same solid fully disordered, at high temperature, and isn't the crystal's.", "An elastically stable crystal can still have unstable vibrations.", "The values leave out spin–orbit coupling.", "The remaining notes are on the crystal's structure and ground state.", "The gap in r²SCAN is typically 20 to 30% too narrow, by our tests."], "structure": {"cell": {"a": 4.589, "c": 8.936}, "sites": [["Zn", "2a", 0, 0, 0], ["Zn", "2c", 0, 0.5, 0.25], ["Sn", "2b", 0, 0, 0.5], ["Si", "2d", 0, 0.5, 0.75], ["N", "8g", 0.2197, 0.2762, 0.8626]], "relaxed_in": "r²SCAN", "starting_structure": "a calculated one from the Open Quantum Materials Database"}, "values": {"bulk_modulus_GPa": 180, "shear_modulus_GPa": 92.4, "young_modulus_GPa": 237, "poisson_ratio": 0.28, "elastically_stable": true, "elastic_constants_GPa": {"C11": 254, "C12": 136, "C13": 147, "C33": 257, "C44": 132, "C66": 124, "C16": -1.8}, "density_g_per_cm3": 5.89, "hydrostatic_bulk_modulus_GPa": 180, "bulk_modulus_bounds_GPa": [180, 180], "shear_modulus_bounds_GPa": [84.6, 100], "universal_anisotropy_index": 0.92, "bulk_over_shear_modulus": 1.95, "young_moduli_along_x_y_z_GPa": [154, 154, 146], "linear_compressibilities_along_x_y_z_per_TPa": [1.93, 1.93, 1.69], "longitudinal_sound_speed_km_per_s": 7.18, "transverse_sound_speed_km_per_s": 3.96, "mean_sound_speed_km_per_s": 4.41, "debye_temperature_K": 578, "minimum_lattice_thermal_conductivity_W_per_m_K": 1.6}, "ground_state": {"method": "r²SCAN", "program": "dft", "energy_above_hull_meV_per_atom": 26, "magnetic_order": "none"}, "run_times": {"this_property": ["r²SCAN relaxation in a fixed cell for the elastic constants, 4 runs (8 atoms, 200 k-points): from 8 s (4 steps) to 17 s (5 steps) on 16 vCPUs (AMD EPYC), summing to 53 s."]}}